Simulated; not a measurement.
{"formula": "PbSe", "space_group": "Fm-3m", "property": "a dopant's or impurity's charge states, levels and formation energy", "of": {"defect": "Mo on Pb's site"}, "series": ["Guests on Pb's site in PbSe (Fm-3m)", "Mo on Pb's site in different crystals"], "results": {"r²SCAN+rVV10": {"method": {"name": "r²SCAN+rVV10 supercell at one k-point, searched from several starting structures in PBEsol, corrected for its size, and set against HSE06's band edges, with the energies of the states that are stable or nearly so from a larger supercell of 128 atoms at four k-points", "program": "VASP 6.6.1 for the supercells and the alignment of the band edges, and our DFT code for the host's permittivities, gap in HSE06 and competing phases, with our own scripts for the search, the relaxations and the size correction", "known_error": "As it's run here, against 33 measured levels of 4d and 5d metals on a site (21 in Si or Ge), this method was 0.18 eV off on average, or 14% of the gap (35% at worst), and mostly too high, where guessing mid-gap is 26% off. Any that it didn't find in the gap (5) count as at its edge. That passed our mark. For impurities of all sorts it missed our pass mark in Ge, since it lacked over a fifth of the levels and it often mistook the change from one guest to another: 29 levels were 24% of the gap off on average, and mostly too high. The tests of the method as it's run here weren't blind: the calculation, and our rules for which values count, were refined after results on those cases had been seen, though nothing was fitted to them. Formation energies were checked only for 8 interstitial 3d metals in Si, and were 0.43 eV (16%) from measured ones on average, and mostly too low.", "formation_energies": "They are VASP's, all lowered by 0.03 eV, which is our DFT code's difference from it on single points at a charge of +1, each with its own elements. That is because VASP's PAW files here are lighter."}, "values": {"host_band_gap_in_HSE06_eV": 0.72, "stable_charges": [2, 1, 0], "further_charges_may_be_stable": true, "transition_levels": [{"charges": "+2/+1", "above_valence_band_eV": 0.03, "below_conduction_band_eV": 0.69}, {"charges": "+1/0", "above_valence_band_eV": null, "below_conduction_band_eV": null}], "formation_energy_with_fermi_level_at_valence_band_top_eV": {"+4": 1.1, "+3": 1.05, "+2": 0.88, "+1": 0.91, "0": null}, "formation_energy_with_fermi_level_in_mid_gap_eV": 1.27, "growth_for_these_energies": {"favours_the_defect": "most", "chemical_potentials_from_elements_at_0_K_eV": {"Mo": 0.0, "Pb": -0.2}, "in_equilibrium_with": ["elemental Mo", "solid MoSe₂ from the Materials Project"]}, "unpaired_electrons": {"+2": 2, "+1": 3}}, "bader_charges": {"method": "Bader's partition of r²SCAN+rVV10's density in our DFT code, on VASP's structures and spins, in units of e. They are usually much smaller than formal charges.", "by_the_cell's_charge": {"+2": {"guest": 1.32, "atom_that_it_replaces": 0.96, "nearest_neighbours": [{"element": "Se", "count": 6, "mean_charge": -0.89, "in_the_perfect_crystal": -0.96}]}, "+1": {"guest": 1.24, "atom_that_it_replaces": 0.96, "nearest_neighbours": [{"element": "Se", "count": 6, "mean_charge": -0.93, "in_the_perfect_crystal": -0.96}]}}}, "second_code": {"method": "Our DFT code repeated the stable states in r²SCAN+rVV10 as single points on VASP's structures and spins, with its own PAW files and its own energies of the elements. It then searched each for a lower electronic state, with the spin free and the atoms held. The structures, the band edges, any change in a larger supercell and any hydrogen-like estimate are taken from the first calculation, so those aren't checked.", "levels_above_valence_band": {"(+2/+1)": {"VASP_eV": 0.03, "dft_eV": 0.02, "difference_as_percent_of_the_gap": -1.0}}, "formation_energy_from_the_elements_in_mid_gap": {"VASP_eV": 1.5, "dft_eV": 1.47, "difference_as_percent": -1.9}, "search_by_charge": {"+2": "It found no state more than 0.05 eV lower.", "+1": "It found no state more than 0.05 eV lower."}}}, "HSE06": {"method": {"name": "HSE06 supercell at one k-point, with the atoms relaxed from where r²SCAN+rVV10 left them after a search in PBEsol, and corrected for its size, with r²SCAN+rVV10's changes of energy in a larger supercell of 128 atoms at four k-points", "program": "Our DFT code, after the semilocal runs in VASP 6.6.1, with our own scripts for the search, the relaxations and the size correction", "known_error": "As it's run here, against 33 measured levels of 4d and 5d metals on a site (21 in Si or Ge), this method was 0.12 eV off on average, or 10% of the gap (32% at worst), and mostly too high, where guessing mid-gap is 26% off. Any that it didn't find in the gap (6) count as at its edge. That passed our mark. For impurities of all sorts it missed our pass mark in Ge, since it lacked over a fifth of the levels and it often mistook the change from one guest to another: 30 levels were 24% of the gap off on average, and mostly too high. The tests of the method as it's run here weren't blind: the calculation, and our rules for which values count, were refined after results on those cases had been seen, though nothing was fitted to them."}, "values": {"host_band_gap_eV": 0.72, "stable_charges": [1, 0], "further_charges_may_be_stable": true, "transition_levels": [{"charges": "+1/0", "above_valence_band_eV": null, "below_conduction_band_eV": null}]}}, "DD-RSH-CAM": {"method": {"name": "DD-RSH-CAM supercell at one k-point, with the atoms relaxed from where r²SCAN+rVV10 left them after a search in PBEsol, and corrected for its size, with r²SCAN+rVV10's changes of energy in a larger supercell of 128 atoms at four k-points", "program": "Our DFT code, after the semilocal runs in VASP 6.6.1, with our own scripts for the search, the relaxations and the size correction", "known_error": "As it's run here, against 31 measured levels of 4d and 5d metals on a site (21 in Si or Ge), this method was 0.17 eV off on average, or 13% of the gap (32% at worst), and mostly too high, where guessing mid-gap is 25% off. Any that it didn't find in the gap (6) count as at its edge. That passed our mark. It gave no value for 2 more. For impurities of all sorts it missed our pass mark in Ge, since it lacked over a fifth of the levels and it often mistook the change from one guest to another: 30 levels were 23% of the gap off on average, and mostly too high. The tests of the method as it's run here weren't blind: the calculation, and our rules for which values count, were refined after results on those cases had been seen, though nothing was fitted to them."}, "values": {"host_band_gap_eV": 0.54, "stable_charges": [1, 0], "further_charges_may_be_stable": true, "transition_levels": [{"charges": "+1/0", "above_valence_band_eV": null, "below_conduction_band_eV": null}]}}}, "agreement": "The functionals r²SCAN+rVV10, HSE06 and DD-RSH-CAM agree that this defect can turn positive (a donor level), but not on its charges: in r²SCAN+rVV10 it is stable at a charge of +2, +1 and 0; in HSE06 and DD-RSH-CAM at +1 and 0. A level counts here however deep it is, and needn't dope the crystal. Further charges may be stable in each. No level has a value in two of them. Levels that aren't settled in r²SCAN+rVV10, HSE06 and DD-RSH-CAM are left out of this comparison, and may differ more. These results aren't independent: the hybrids start from r²SCAN+rVV10's structures and spins, or from each other's, and try no other charge, and r²SCAN+rVV10 takes HSE06's band edges.", "formation_energy_from_the_elements_in_mid_gap": {"about": "The guest comes from its element at 0 K, and any atom that it replaces returns to its own, so no compound limits their chemical potentials. The Fermi level is in the middle of HSE06's gap, and each method has its own lowest charge there. The elements have r²SCAN's structures and magnetic orders in each method, but for weak moments and moves worth under 0.05 eV, and any change that r²SCAN found in a larger supercell is added in each. Unless it's noted otherwise, the r²SCAN and rev-vdW-DF2 values are VASP's, shifted by our DFT code's difference from it on single points in r²SCAN. The HSE06 value comes from the same code and supercells as its levels, with no dispersion forces. The rev-vdW-DF2 value comes from single points in VASP on r²SCAN's structures and spins, at each charge within 0.5 eV of the lowest in r²SCAN. HSE06's and rev-vdW-DF2's formation energies haven't been checked against measurements.", "r²SCAN+rVV10": {"program": "VASP, shifted towards our DFT code", "charge": 1, "energy_eV": 1.47}, "HSE06": {"no_value": "It isn't settled in this method."}, "rev-vdW-DF2": {"program": "VASP, shifted towards our DFT code", "charge": 1, "energy_eV": 1.91}, "agreement": {"on_the_sign": "they agree", "spread_eV": 0.44, "spread_as_percent_of_the_mean_size": 26}}, "explaining_quantities": {"about": "These are for the first supercell, and the charges that came out stable, except those whose energy is only an estimate. Each functional relaxes from the last one's structure, and stops once it's predicted to gain under 8 meV more (16 in r²SCAN, after its first step), so distances may be a few hundredths of an Å off its own minimum, or still the last one's. One k-point can split bonds that should be equal, by as much as 6% for a soft centre in a narrow gap, and so a splitting of that size doesn't show a real distortion. A guest's move off its site may be false too. Orbitals are Kohn–Sham ones at the supercell's one k-point, which misses the band edges, and count from that functional's own valence-band top with no correction for the cell's charge, so they aren't transition levels. The nearest atoms needn't all be bonded.", "host_band_edges_on_r²SCAN+rVV10's_structure_with_the_mean_potentials_aligned": {"r²SCAN+rVV10": {"valence_band_top_eV": 0.0, "conduction_band_bottom_eV": 0.57}, "HSE06": {"valence_band_top_eV": -0.12, "conduction_band_bottom_eV": 0.6}}, "host_static_permittivity_in_r²SCAN_principal_values": [215.4, 215.4, 215.4], "r²SCAN+rVV10": {"moments_and_shares": "within VASP's atomic spheres", "nearest_atoms_of_the_replaced_atom_Å": {"Se": [3.07, 3.07, 3.07, 3.07, 3.07, 3.07]}, "by_charge": {"+2": {"nearest_atoms_Å": {"Se": [2.66, 2.66, 2.67, 2.67, 2.67, 2.69]}, "guest_off_its_site_Å": 0.01, "largest_move_of_a_host_atom_Å": 0.41, "the_cell's_moment_μB": 2, "moment_on_the_guest_μB": 2.08, "highest_filled_orbital": {"eV": -0.16, "percent_on_the_guest": 30}, "lowest_empty_orbital": {"eV": 0.03, "percent_on_the_guest": 43}}, "+1": {"nearest_atoms_Å": {"Se": [2.69, 2.7, 2.73, 2.73, 2.74, 2.74]}, "guest_off_its_site_Å": 0.02, "largest_move_of_a_host_atom_Å": 0.39, "the_cell's_moment_μB": 3, "moment_on_the_guest_μB": 2.55, "highest_filled_orbital": {"eV": -0.09, "percent_on_the_guest": 36}, "lowest_empty_orbital": {"eV": 0.89, "percent_on_the_guest": 14}}}}, "HSE06": {"moments_and_shares": "Hirshfeld's and Voronoi's, in our DFT code", "nearest_atoms_of_the_replaced_atom_Å": {"Se": [3.07, 3.07, 3.07, 3.07, 3.07, 3.07]}, "by_charge": {"+1": {"is_settled": false, "nearest_atoms_Å": {"Se": [2.65, 2.68, 2.71, 2.71, 2.71, 2.72]}, "guest_off_its_site_Å": 0.02, "largest_move_of_a_host_atom_Å": 0.42, "the_cell's_moment_μB": 3, "moment_on_the_guest_μB": 2.55, "highest_filled_orbital": {"eV": -0.24, "percent_on_the_guest": 14}, "lowest_empty_orbital": {"eV": 1.09, "percent_on_the_guest": 4}}}}, "DD-RSH-CAM": {"moments_and_shares": "Hirshfeld's and Voronoi's, in our DFT code", "nearest_atoms_of_the_replaced_atom_Å": {"Se": [3.07, 3.07, 3.07, 3.07, 3.07, 3.07]}, "by_charge": {"+1": {"is_settled": false, "nearest_atoms_Å": {"Se": [2.65, 2.68, 2.71, 2.71, 2.71, 2.72]}, "guest_off_its_site_Å": 0.01, "largest_move_of_a_host_atom_Å": 0.42, "the_cell's_moment_μB": 3, "moment_on_the_guest_μB": 2.58, "highest_filled_orbital": {"eV": -0.32, "percent_on_the_guest": 9}, "lowest_empty_orbital": {"eV": 0.91, "percent_on_the_guest": 4}}}}}, "structure": {"host": {"relaxed_in": "r²SCAN+rVV10", "relaxed_by": "our DFT code", "cell": {"a": 6.141}, "sites": [["Pb", "4a", 0, 0, 0], ["Se", "4b", 0.5, 0.5, 0.5]], "starting_structure": "a measured one from the Crystallography Open Database"}, "defect_in_r²SCAN+rVV10": {"supercell_vectors_Å": [[9.211, 0.0, -9.211], [0.0, 9.211, -9.211], [9.211, 9.211, 0.0]], "the_16_nearest_atoms_from_the_guest_by_charge_Å": {"+2": [["Se", -0.02, 0.0, 2.66], ["Se", -2.66, 0.0, 0.03], ["Se", 2.67, 0.0, -0.03], ["Se", 0.03, 0.0, -2.67], ["Se", 0.0, 2.67, 0.0], ["Se", 0.0, -2.69, 0.0], ["Pb", -3.04, 0.01, -3.04], ["Pb", 3.05, 0.0, 3.05], ["Pb", -3.03, -3.07, 0.01], ["Pb", 0.01, -3.07, -3.03], ["Pb", -3.02, 3.09, 0.01], ["Pb", 0.02, 3.09, -3.02], ["Pb", 0.01, -3.07, 3.05], ["Pb", 3.06, -3.07, 0.0], ["Pb", 0.01, 3.09, 3.04], ["Pb", 3.05, 3.09, 0.01]], "+1": [["Se", 0.0, 2.69, 0.0], ["Se", 0.0, -2.7, 0.0], ["Se", 0.01, 0.01, 2.73], ["Se", 2.73, 0.01, 0.01], ["Se", -2.74, 0.0, -0.01], ["Se", -0.01, 0.0, -2.74], ["Pb", -3.03, -3.05, 0.01], ["Pb", 0.01, -3.05, -3.03], ["Pb", -3.02, 3.08, 0.01], ["Pb", 0.01, 3.08, -3.02], ["Pb", 0.02, -3.05, 3.07], ["Pb", 3.07, -3.05, 0.02], ["Pb", -3.05, 0.01, 3.08], ["Pb", -3.07, 0.01, -3.07], ["Pb", 3.08, 0.01, -3.05], ["Pb", 0.02, 3.08, 3.06]]}}}, "notes": {"on all the methods": ["Charges from +4 to 0 were calculated, in a supercell of 54 atoms whose images lie 13.0 Å apart. There, at one mean-value k-point, away from Γ, VASP relaxed 38 defect structures with PBEsol, and then, with r²SCAN+rVV10, the best at each charge that the defect held. A relaxation stops, often at its first step in the second functional, once it is predicted to gain under 4 meV more in the first or 8 meV in the second (16 after its first step), and that gain is counted. One that runs out of steps may have up to 50 meV left. The size correction (after Kumagai and Oba) uses a static permittivity of over 200. Of the structures in PBEsol, 16 began from random distortions, at charges of +4, +3, +2 and +1. Where PBEsol left other forms near the best there, the lowest few were relaxed in r²SCAN+rVV10 too. That stage found no clearly lower state that is counted.", "Only the nearest neighbours are listed, so longer bonds may be left out.", "Every value leaves out spin–orbit coupling, which in r²SCAN+rVV10 narrows the host's gap by 0.54 eV (95%).", "The host was relaxed with its symmetry kept. On a coarser k-mesh that both codes took, VASP's gap with the supercell's PAW files differs from our DFT code's in HSE06 by +0.020 eV (+2.7%), and in DD-RSH-CAM by +0.061 eV (+11.4%). The conduction-band bottom is set by our DFT code's gap, so depths below it from VASP's cells would change by as much against VASP's own.", "DD-RSH-CAM's share of exact exchange comes from the electronic permittivity in r²SCAN, and wasn't made self-consistent. Fitted to the screening in the random-phase approximation on r²SCAN's bands, its inverse range is 1.19 Å⁻¹.", "Spin–orbit coupling closes the host's gap in r²SCAN, or nearly does, and may invert its bands, so that gap's change may understate how far the edges move.", "The search can still miss a lower structure. In 91 settled defects of a random sample, twelve further random starting structures at each charge that they held lowered the least energy at some Fermi level by over 0.1 eV in 11, in r²SCAN's first supercell. The median of those falls was 0.4 eV (17% of the gap), and the largest 1.9 eV. Counting unstable charges too, 27 of 424 states fell by over 0.1 eV. This record's values include no such further random structures.", "To scale any error here, 0.1 eV is 14% of this crystal's gap in HSE06. The tests and other runs of ours that the methods' notes cite mostly used earlier builds of the programs."], "on r²SCAN+rVV10": ["Aligned by the mean electrostatic potential, HSE06's valence-band top lies 0.12 eV below r²SCAN+rVV10's, and its conduction-band bottom 0.03 eV above r²SCAN+rVV10's, whose gap is 0.57 eV with the supercell's settings. Unless it is said below, a deep level stays put while those edges move, so its depth changes by that edge's shift.", "With r²SCAN+rVV10, VASP also relaxed the states that are stable or nearly so in a larger supercell, of 128 atoms whose images lie 17.4 Å apart, and corrected them likewise. That changed their energies by +0.06 eV at +4, +0.14 eV at +3, +0.09 eV at +3 with the electron trapped, +0.08 eV at +2 and +0.05 eV at +1. In that cell they and the perfect crystal were last relaxed with four k-points in place of one, which by itself changed their energies by up to 0.08 eV, except that a state with a trapped or a widely spread carrier kept one, and takes that change from a state without it. The results include those changes, while the structures are the first cell's. Any other charge takes the change of the nearest one that was repeated without a trapped carrier. Counting from the valence-band top, the first cell alone gave (+2/+1) at 0.05 eV; (+1/0) not settled.", "Where one more hole or electron leaves the structure and the other spins much as they were, the number of such carriers that are taken to move with their band edge grows by at most one, and beyond the stable charges it doesn't fall. ", "The level (+1/0) isn't given: a further electron may well be held like the one before it, but this method can't show how deeply. It isn't known whether the defect can turn negative.", "At a charge of +2, with two unpaired electrons and 84% of the atoms' spin on one Mo, it has 6 Se at 2.66 to 2.69 Å, where Pb had 6 Se at 3.07 Å. At a charge of +1, with three unpaired electrons and 94% of the atoms' spin on one Mo, it has 6 Se at 2.69 to 2.74 Å, where Pb had 6 Se at 3.07 Å.", "Where Mo has a partly filled d or f shell, its levels are less sure, since r²SCAN misplaces such a shell. That near the valence-band top, and at so high a charge, (+2/+1) may not lie in the gap at all, given the error of the correction for the cell's size.", "These further numbers aren't settled. By r²SCAN+rVV10's own states, at +4, +3, +2, +1 and 0, (+1/0) lies 1.79 eV inside the conduction band.", "These numbers aren't settled, and are only for information. With the Fermi level at the valence-band top, the formation energy came out at 1.63 eV or less at a charge of 0. A bound isn't a run's energy, but that of the next charge with a weakly bound carrier added.", "At a charge of +4 and +3, where it isn't stable, the last carriers may be the band's own, which only so small a cell holds near the defect. The level (+2/+1) lies inside r²SCAN's own valence band, and would leave the gap if it moved with that edge to HSE06's.", "The chemical potentials rest on energies at 0 K in r²SCAN+rVV10, by our DFT code, of the elements, the host and any competing phases, each relaxed within its symmetry and searched for lower magnetic states in small cells. Those phases were picked from lists of known and predicted crystals by earlier calculations and learned potentials' estimates, so one may have been missed. Unmeasured cells that seem to be only the host with a little of the guest weren't counted."], "on HSE06": ["Our DFT code then relaxed the perfect cell and seven of the defect's structures in HSE06, on the same lattice but without dispersion forces. The perfect cell's atoms hardly moved. The valence-band top is the perfect cell's highest level, moved by HSE06's step from its k-point to the true top, and the gap of 0.7 eV is HSE06's by our DFT code.", "At each structure's end our DFT code searched for a lower electronic state, with the net spin free. The atoms were held in that search, so it can miss a state that is lower only once they have moved. At a charge of 0 it found a state 1.43 eV lower, with a net moment of 4.0 μB, which isn't counted, since a carrier is in a band or a wide orbital there, which gains too much by exchange with itself in so small a cell.", "With r²SCAN+rVV10, VASP also relaxed the states that are stable or nearly so in a larger supercell, of 128 atoms whose images lie 17.4 Å apart, and corrected them likewise. That changed their energies by +0.06 eV at +4, +0.14 eV at +3, +0.08 eV at +2 and +0.05 eV at +1. In that cell they and the perfect crystal were last relaxed with four k-points in place of one, which by itself changed their energies by up to 0.08 eV, except that a state with a trapped or a widely spread carrier kept one, and takes that change from a state without it. HSE06 wasn't run in that cell, and its energies at those charges are given the same changes. Any other charge takes the change of the nearest one that was repeated without a trapped carrier. Where its own electron is spread and not trapped, that state takes the change of the one without it.", "As the Fermi level rises through the gap, the defect's charge goes from +1 to 0. (+1/0) isn't settled: at a charge of 0, a further electron may well be held like the one before it, but this method can't show by how much. It isn't known whether the defect can turn negative.", "Counting from the valence-band top, the study from r²SCAN+rVV10's energies, in the same gap, has (+2/+1) at 0.03 eV; (+1/0) not settled.", "At a charge of +1, with three unpaired electrons and 84% of the atoms' spin on one Mo, it has 6 Se at 2.65 to 2.72 Å, where Pb had 6 Se at 3.07 Å.", "The defect's own relaxation in HSE06 gained 0.03 eV at +4, 0.03 eV at +3, 0.01 eV at +2, 0.01 eV at +1 and 0.04 eV at 0.", "Where Mo has a partly filled d or f shell, its levels are less sure, since its starting structures and spins come from semilocal functionals, and a hybrid too can misplace such a shell.", "These further numbers aren't settled. Another state at a charge of 0 isn't counted, since some of the charge is in a band. If it is counted, then by HSE06's own states, at +4, +3, +2, +1 and 0, (+1/0) lies 0.23 eV inside the conduction band. The energy of so spread an electron depends on the cell. At its one k-point, the perfect crystal's lowest empty level lies 0.36 eV above the conduction-band bottom, and the electron gains up to 0.08 eV by exchange with itself."], "on DD-RSH-CAM": ["Our DFT code then relaxed the perfect cell and seven of the defect's structures in DD-RSH-CAM, on the same lattice but without dispersion forces. The perfect cell's atoms hardly moved. The valence-band top is the perfect cell's highest level, moved by DD-RSH-CAM's step from its k-point to the true top, and the gap of 0.5 eV is DD-RSH-CAM's by our DFT code. DD-RSH-CAM's share of exact exchange falls from 100% at short range to 6% at long range, which is the inverse of the crystal's electronic permittivity, and is half way between at 0.4 Å.", "At each structure's end our DFT code searched for a lower electronic state, with the net spin free. The atoms were held in that search, so it can miss a state that is lower only once they have moved. At a charge of +4 it found a state 0.09 eV lower, with a net moment of 0.0 μB, which isn't counted, since a carrier is in a band or a wide orbital there, which gains too much by exchange with itself in so small a cell. At a charge of 0 it found a state 1.59 eV lower, with a net moment of 4.0 μB, which isn't counted, since a carrier is in a band or a wide orbital there, which gains too much by exchange with itself in so small a cell.", "With r²SCAN+rVV10, VASP also relaxed the states that are stable or nearly so in a larger supercell, of 128 atoms whose images lie 17.4 Å apart, and corrected them likewise. That changed their energies by +0.06 eV at +4, +0.14 eV at +3, +0.08 eV at +2 and +0.05 eV at +1. In that cell they and the perfect crystal were last relaxed with four k-points in place of one, which by itself changed their energies by up to 0.08 eV, except that a state with a trapped or a widely spread carrier kept one, and takes that change from a state without it. DD-RSH-CAM wasn't run in that cell, and its energies at those charges are given the same changes. Any other charge takes the change of the nearest one that was repeated without a trapped carrier. Where its own electron is spread and not trapped, that state takes the change of the one without it.", "As the Fermi level rises through the gap, the defect's charge goes from +1 to 0. (+1/0) isn't settled: at a charge of 0, a further electron may well be held like the one before it, but this method can't show by how much. It isn't known whether the defect can turn negative.", "Counting from the valence-band top, the study from r²SCAN+rVV10's energies, in HSE06's gap of 0.7 eV, has (+2/+1) at 0.03 eV; (+1/0) not settled. That puts (+2/+1) 0.69 eV below HSE06's conduction-band bottom.", "At a charge of +1, with three unpaired electrons and 85% of the atoms' spin on one Mo, it has 6 Se at 2.65 to 2.72 Å, where Pb had 6 Se at 3.07 Å.", "The defect's own relaxation in DD-RSH-CAM gained 0.03 eV at +4, 0.01 eV at +3, 0.01 eV at +2, 0.01 eV at +1 and 0.03 eV at 0.", "Where Mo has a partly filled d or f shell, its levels are less sure, since its starting structures and spins come from semilocal functionals, and a hybrid too can misplace such a shell.", "These further numbers aren't settled. Another state at a charge of 0 isn't counted, since some of the charge is in a band. If it is counted, then by DD-RSH-CAM's own states, at +4, +3, +2, +1 and 0, (+1/0) lies 0.25 eV inside the conduction band. The energy of so spread an electron depends on the cell. At its one k-point, the perfect crystal's lowest empty level lies 0.36 eV above the conduction-band bottom, and the electron gains up to 0.10 eV by exchange with itself."]}, "run_times": ["HSE06 single point, with a search for lower states, in our DFT code (54 atoms): 208 s on 8 vCPUs (AMD EPYC).", "HSE06 relaxation, with a search for lower states, in our DFT code, 8 runs (54 atoms): 107 to 1,856 s each on 8 vCPUs (AMD EPYC, Intel Xeon).", "HSE06 band edges of the host in our DFT code (2 atoms): 6 s on 16 vCPUs (AMD EPYC).", "DD-RSH-CAM single point, with a search for lower states, in our DFT code (54 atoms): 393 s on 8 vCPUs (AMD EPYC).", "DD-RSH-CAM relaxation, with a search for lower states, in our DFT code, 8 runs (54 atoms): 129 to 2,520 s each on 8 vCPUs (AMD EPYC, Intel Xeon).", "DD-RSH-CAM band edges of the host in our DFT code (2 atoms): 6 s on 16 vCPUs (AMD EPYC).", "HSE06 single point of a reference in our DFT code, 2 runs (1 atoms): 11 to 15 s each on 8 vCPUs (AMD EPYC).", "r²SCAN+rVV10 single point, with a search for lower states, in our DFT code, 3 runs (54 atoms): 60 to 136 s each on 8 vCPUs (AMD EPYC, Intel Xeon).", "r²SCAN+rVV10 single point of a reference in our DFT code, 2 runs (1 atoms): 4 s each on 8 vCPUs (AMD EPYC)."]}